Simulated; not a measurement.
{"formula": "FrRbAu2", "space_group": "Amm2", "property": "band gap", "method": {"name": "HSE06, without phonons or spin–orbit coupling, but for the values that name the coupling", "program": "dft", "known_error": "In our tests on 27 semiconductors to which it gave under 1 eV, HSE06 missed the measured gap by 0.2 eV on average."}, "notes": ["HSE06's band edges were sought on its k-mesh, at points where the ground state's bands lie at or near their edges, and where its own levels pointed to a narrower gap. So a place that symmetry doesn't fix is usually taken from those bands, and is only rough.", "The change that spin–orbit coupling makes to the gap is from HSE06 made self-consistent with it.", "In our tests on 16 gaps under 4 eV, HSE06 with the coupling was 0.2 eV narrower than measured on average, and it can be 1 eV narrower in an ionic crystal.", "Coordinates of k are in the reciprocal axes of the conventional cell.", "The remaining notes are on the crystal's structure and ground state.", "Nearly all the compounds of Fr from which the hull is built are copies of like elements' compounds, so a missing competing phase is likelier than usual.", "The ground state's two gaps alone don't show whether spin–orbit coupling has inverted the bands."], "caution": "Some of these results are doubtful; see the notes after them.", "structure": {"cell": {"a": 4.941, "b": 4.975, "c": 12.672}, "sites": [["Fr", "2a", 0, 0, 0], ["Rb", "2b", 0.5, 0, 0.2832], ["Au", "2a", 0, 0, 0.7092], ["Au", "2b", 0.5, 0, 0.5891]], "relaxed_in": "r²SCAN", "starting_structure": "a guess, made by putting other elements into another crystal's structure, with its cell estimated from like compounds, by learned potentials and a fit to DFT's volumes"}, "values": {"band_gap_eV": 0.14, "gap_type": "indirect", "valence_top_at": "near k = (0, 0.42, 0)", "conduction_bottom_at": "near k = (0.33, 0, 1)", "least_direct_gap_eV": 0.22, "least_direct_gap_at": "near k = (0, 0.41, 0)", "band_gap_with_spin_orbit_eV": 0.0}, "ground_state": {"method": "r²SCAN", "program": "dft", "energy_above_hull_meV_per_atom": 10, "band_gap_eV": 0.24, "band_gap_with_spin_orbit_eV": 0.07, "magnetic_order": "none"}, "notes_on_the_results": {"notes": ["With the coupling, any gap is under 0.05 eV."]}, "run_times": {"this_property": ["HSE06 single point with band energies, 9 runs (4 atoms): from 17 s (100 k-points, bands at 7 k-points) to 51 s (100 k-points, bands at 8 k-points) on 16 vCPUs, summing to 5.2 min.", "HSE06+SOC single point with band energies (4 atoms, 100 k-points, bands at 3 k-points): 66 min on 32 vCPUs (Intel Xeon).", "Together these used 37 vCPU-hours."]}}